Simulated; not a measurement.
{"material": "amorphous SiO₂/largely crystalline HfO₂ with an oxide layer of Cs, at 3.6×10¹⁴ cations/cm²", "family": "thinner and thicker dipole layers between amorphous silica and largely crystalline hafnia", "design": {"dopant": "Cs", "codopant": null, "share": 50, "cations": 4}, "added_cations_1e14_per_cm2": {"Cs": 3.63}, "method": "Learned potentials made this structure. NEP89 quenched the two films, and PET-MAD relaxed them, and then, with every mass set to 25 u, melted the middle of the stack at 5000 K, held it at 3200 K for 4.5 ps, cooled it to 1400 K in 9 ps and then to 100 K, and relaxed it. r²SCAN at 500 eV (PAW, Γ point, dipole correction) then relaxed it for up to 12 steps, towards 0.12 eV/Å. Atoms tagged 0 stayed where the potentials put them, and those tagged 2 moved as one body. The undoped stacks' and crystalline oxides' values were calculated beforehand in the DFT code, with the same PAW files. A threshold shift is the vacuum step of a blank, which is the same stack with a layer of HfO₂, less this stack's. The blank's layer has as many cations as this one. What HSE06 adds to the blank is taken from a blank with eight. No cell was tested for whether bonds still join the silica to the hafnia.", "check_against_measurements": "At this dose the method failed its check. With La, Al and Y, mean shifts from the blank were 0.165 V off, where predicting no shift gives 0.166, though the three came out in the measured order. From the stack with no layer, which wasn't the check's zero, they were 0.05 V off. The measured values were interpolated or scaled from other doses, and the other elements and quantities are unchecked at this one. No measured shift was compared for Cs.", "limits": "There is no silicon channel, gate metal or fixed charge, and the layer was put at the interface by hand. The potentials have no explicit long-range electrostatics. PET-MAD's energies favour large dipoles more than r²SCAN's do, so it probably exaggerates differences between layers. The slab's free faces can set its gap. The melt's height is fixed by an assumed volume for each oxide, which the added thickness mostly repeats.", "note": "This is one small glass. Its step scatters from glass to glass by 0.6 to 1.2 V, depending on the layer, so only the mean of many is a prediction. A state's shares are as the DFT code divides it among the atoms, and another division would give other shares.", "zero_of_the_shifts": "The blank only adds HfO₂ to HfO₂, which should shift nothing, yet its vacuum step lies 0.21 ± 0.05 V from that of the stack with no layer, for an unknown cause. So the zero of these shifts is unsure by about that much, and those from the blank were mostly more negative than the measured ones.", "threshold_shift_of_all_cells_V": {"mean": -1.535, "standard_error": 0.116, "cells": 126, "mean_from_the_stack_with_no_layer": -1.317}, "r2SCAN": {"vacuum_step_hafnia_less_silica_eV": 1.123, "slab_gap_eV": 3.304, "highest_filled_state_shares": {"Si": 0.0, "O": 0.95, "Hf": 0.05, "Cs": 0.0}, "lowest_empty_state_shares": {"Si": 0.28, "O": 0.7, "Hf": 0.0, "Cs": 0.01}, "threshold_shift_V": -2.479, "largest_force_left_eV_per_angstrom": 0.115, "dopants": {"Cs": {"effective_coordination_number": 6.9, "oxygen_bond_angstrom": 3.106, "share_of_its_oxygens_on_Si": 0.52, "share_of_its_oxygens_on_Hf": 0.48}}, "Si_O_Si_bridges": 45, "oxygens_on_one_Si": 6, "O_O_bonds": 0}, "structure_from_the_learned_potentials": {"cell_angstrom": [10.5, 10.5, 29.0], "elements": "Si Si O O O O Si Si O Si Si Si O O Si O O O O O Si Si Si O Si Si O O Si Si O Si O O O O O Si Si O O O O O O O O O O O Si O Si O O O Si O O O Si O O O O O O O O Si Si O O O O O O O O Hf Hf O Hf Hf O O Hf O O Hf Hf O O O Hf O O O O O O O Hf O O Hf Hf Hf Hf O O Hf Hf O O O Hf Hf O O O O O O Hf O O Hf Hf O O O O Hf O O Hf O O O Hf O Hf O Cs Cs Cs O O Cs", "tags": "010100010111011111010101011000001110111100011011101101011010000110011010122222112222222112211212121211111112222112212221112122121212211111221111111111", "positions_angstrom": [[0.085, 1.847, 6.523], [0.98, 8.012, 9.499], [5.733, 1.923, 9.185], [1.723, 3.593, 11.53], [9.48, 2.924, 5.892], [9.494, 8.159, 6.463], [8.336, 3.964, 6.518], [0.957, 8.736, 12.624], [6.788, 7.422, 6.233], [3.283, 4.091, 11.446], [6.865, 1.912, 10.377], [3.682, 8.851, 13.438], [6.843, 3.628, 5.944], [3.612, 5.568, 10.856], [4.429, 6.883, 11.325], [9.98, 5.626, 14.928], [5.881, 6.569, 11.989], [10.002, 9.481, 12.764], [8.656, 5.58, 6.414], [4.73, 9.71, 12.491], [0.212, 9.227, 6.814], [0.159, 4.008, 11.501], [4.4, 2.756, 8.79], [9.635, 3.1, 12.367], [8.275, 7.118, 6.895], [8.806, 7.179, 9.916], [1.162, 8.588, 11.002], [4.267, 8.167, 5.452], [3.259, 9.254, 6.202], [3.869, 7.798, 8.57], [1.657, 8.867, 6.09], [5.261, 3.991, 6.205], [7.805, 2.439, 13.89], [8.123, 5.991, 10.749], [0.807, 7.472, 13.58], [4.216, 2.88, 5.58], [3.502, 7.531, 12.458], [6.041, 0.075, 12.845], [7.436, 6.192, 12.199], [3.739, 3.164, 10.17], [1.594, 2.156, 5.974], [10.28, 0.24, 6.327], [2.362, 7.375, 8.998], [4.66, 7.835, 9.992], [2.195, 9.61, 13.187], [8.092, 7.309, 8.515], [8.342, 1.623, 9.702], [4.059, 3.855, 12.812], [7.154, 3.23, 11.291], [3.715, 9.208, 7.772], [8.062, 3.395, 12.655], [8.608, 8.593, 10.717], [5.203, 6.975, 6.131], [7.656, 4.903, 13.117], [8.313, 3.641, 8.099], [7.453, 9.779, 12.966], [8.574, 8.851, 12.325], [0.012, 2.103, 8.124], [10.359, 6.865, 9.594], [4.516, 6.73, 7.57], [3.172, 1.799, 6.251], [5.078, 5.465, 5.505], [3.427, 1.845, 7.862], [0.102, 5.45, 12.242], [10.092, 3.777, 9.993], [3.462, 0.288, 5.694], [4.916, 3.97, 7.817], [4.14, 8.568, 14.883], [6.268, 0.881, 11.453], [9.313, 2.744, 8.993], [0.591, 5.869, 13.775], [0.502, 9.185, 8.432], [8.336, 4.414, 17.626], [4.304, 4.234, 21.736], [1.828, 2.479, 23.493], [4.636, 5.984, 23.547], [9.886, 2.477, 23.548], [1.828, 5.982, 23.494], [2.665, 2.516, 15.201], [9.945, 5.429, 16.921], [3.194, 9.481, 22.02], [7.076, 9.483, 23.492], [5.782, 7.73, 23.122], [0.53, 4.226, 23.123], [4.304, 0.732, 21.736], [1.776, 7.732, 21.535], [0.529, 7.728, 23.122], [3.091, 5.584, 19.73], [5.784, 0.712, 14.29], [0.532, 0.727, 23.123], [8.444, 9.48, 22.02], [1.97, 5.193, 14.201], [3.214, 2.303, 20.012], [9.556, 0.728, 21.735], [3.614, 4.185, 14.799], [7.027, 7.728, 21.535], [2.936, 0.833, 17.92], [1.828, 9.479, 23.493], [0.456, 9.276, 19.28], [7.078, 5.983, 23.495], [10.432, 7.319, 17.247], [3.107, 9.859, 19.931], [7.216, 4.464, 19.369], [8.315, 6.153, 19.957], [7.901, 1.596, 16.867], [9.725, 7.691, 19.12], [1.521, 4.212, 19.525], [3.193, 5.983, 22.021], [5.779, 0.73, 23.123], [4.636, 9.48, 23.547], [7.074, 2.479, 23.492], [4.401, 0.713, 19.39], [6.657, 2.087, 15.396], [9.887, 5.978, 23.545], [1.776, 4.23, 21.537], [5.847, 6.174, 18.87], [8.443, 2.477, 22.021], [8.444, 5.978, 22.02], [4.634, 2.484, 23.548], [8.389, 9.126, 19.96], [5.586, 3.483, 18.694], [0.202, 5.522, 18.939], [9.554, 4.226, 21.736], [8.294, 2.744, 19.748], [3.194, 2.483, 22.02], [7.026, 0.73, 21.536], [2.615, 3.751, 17.87], [5.779, 4.232, 23.124], [1.81, 2.225, 16.893], [7.024, 4.232, 21.537], [5.456, 3.553, 15.45], [1.776, 0.733, 21.536], [9.555, 7.729, 21.733], [6.752, 8.071, 19.394], [8.019, 7.78, 17.911], [0.173, 3.514, 16.878], [9.305, 2.406, 18.022], [0.512, 2.419, 19.46], [4.305, 7.732, 21.734], [9.886, 9.478, 23.547], [1.355, 0.475, 19.431], [0.275, 0.955, 17.484], [4.32, 4.95, 18.242], [5.635, 9.678, 18.961], [2.712, 0.509, 10.568], [9.339, 9.569, 15.809], [2.787, 8.185, 17.307], [3.968, 5.492, 16.369], [8.227, 7.393, 12.972], [6.421, 6.895, 15.548]]}, "structure_after_r2SCAN": {"cell_angstrom": [10.5, 10.5, 29.0], "elements": "Si Si O O O O Si Si O Si Si Si O O Si O O O O O Si Si Si O Si Si O O Si Si O Si O O O O O Si Si O O O O O O O O O O O Si O Si O O O Si O O O Si O O O O O O O O Si Si O O O O O O O O Hf Hf O Hf Hf O O Hf O O Hf Hf O O O Hf O O O O O O O Hf O O Hf Hf Hf Hf O O Hf Hf O O O Hf Hf O O O O O O Hf O O Hf Hf O O O O Hf O O Hf O O O Hf O Hf O Cs Cs Cs O O Cs", "tags": "010100010111011111010101011000001110111100011011101101011010000110011010122222112222222112211212121211111112222112212221112122121212211111221111111111", "positions_angstrom": [[0.085, 1.847, 6.523], [0.959, 7.984, 9.5], [5.733, 1.923, 9.185], [1.656, 3.672, 11.462], [9.48, 2.924, 5.892], [9.494, 8.159, 6.463], [8.336, 3.964, 6.518], [0.821, 8.678, 12.648], [6.788, 7.422, 6.233], [3.242, 4.084, 11.416], [6.886, 1.803, 10.336], [3.576, 8.869, 13.343], [6.843, 3.628, 5.944], [3.615, 5.542, 10.817], [4.403, 6.864, 11.313], [9.839, 5.469, 14.885], [5.842, 6.527, 11.996], [9.865, 9.433, 12.785], [8.656, 5.58, 6.414], [4.536, 9.73, 12.302], [0.212, 9.227, 6.814], [0.087, 4.034, 11.5], [4.4, 2.756, 8.79], [9.629, 3.045, 12.358], [8.275, 7.118, 6.895], [8.775, 7.121, 9.924], [1.06, 8.536, 11.018], [4.267, 8.167, 5.452], [3.259, 9.254, 6.202], [3.869, 7.798, 8.57], [1.657, 8.867, 6.09], [5.261, 3.991, 6.205], [7.838, 2.386, 13.992], [8.058, 5.918, 10.713], [0.687, 7.422, 13.618], [4.216, 2.88, 5.58], [3.438, 7.498, 12.422], [5.916, -0.03, 12.674], [7.389, 6.099, 12.184], [3.691, 3.126, 10.154], [1.594, 2.156, 5.974], [10.28, 0.24, 6.327], [2.362, 7.375, 8.998], [4.671, 7.802, 9.98], [2.06, 9.572, 13.161], [8.092, 7.309, 8.515], [8.368, 1.584, 9.646], [3.961, 3.771, 12.785], [7.131, 3.037, 11.36], [3.715, 9.208, 7.772], [8.049, 3.284, 12.705], [8.541, 8.512, 10.745], [5.203, 6.975, 6.131], [7.584, 4.795, 13.078], [8.313, 3.641, 8.099], [7.237, 9.561, 12.989], [8.454, 8.748, 12.356], [0.012, 2.103, 8.124], [10.333, 6.831, 9.562], [4.516, 6.73, 7.57], [3.172, 1.799, 6.251], [5.078, 5.465, 5.505], [3.427, 1.845, 7.862], [-0.067, 5.473, 12.202], [10.044, 3.783, 9.989], [3.462, 0.288, 5.694], [4.916, 3.97, 7.817], [4.083, 8.659, 14.788], [6.382, 0.606, 11.258], [9.313, 2.744, 8.993], [0.434, 5.81, 13.764], [0.502, 9.185, 8.432], [7.842, 4.108, 17.508], [3.712, 3.932, 21.657], [1.235, 2.176, 23.415], [4.044, 5.681, 23.469], [9.294, 2.174, 23.469], [1.236, 5.679, 23.416], [2.349, 2.334, 15.12], [9.481, 5.172, 16.874], [2.602, 9.178, 21.942], [6.484, 9.18, 23.413], [5.189, 7.427, 23.043], [-0.062, 3.924, 23.044], [3.712, 0.429, 21.658], [1.184, 7.429, 21.456], [-0.063, 7.425, 23.043], [2.532, 5.295, 19.676], [5.609, 0.809, 13.991], [-0.06, 0.424, 23.045], [7.852, 9.177, 21.942], [1.824, 5.092, 14.033], [2.621, 2.002, 19.925], [8.964, 0.426, 21.657], [3.339, 3.98, 14.764], [6.434, 7.425, 21.456], [2.464, 0.578, 17.82], [1.235, 9.176, 23.415], [-0.113, 9.036, 19.188], [6.486, 5.68, 23.416], [9.969, 7.044, 17.238], [2.543, 9.565, 19.836], [6.705, 4.163, 19.283], [7.767, 5.854, 19.875], [7.448, 1.295, 16.813], [9.193, 7.416, 19.09], [1.007, 3.881, 19.453], [2.601, 5.681, 21.942], [5.187, 0.427, 23.044], [4.044, 9.177, 23.469], [6.482, 2.176, 23.414], [3.866, 0.404, 19.354], [6.434, 2.02, 15.291], [9.295, 5.675, 23.467], [1.184, 3.928, 21.459], [5.317, 5.902, 18.816], [7.851, 2.174, 21.943], [7.852, 5.676, 21.942], [4.042, 2.181, 23.47], [7.83, 8.826, 19.879], [5.06, 3.218, 18.61], [-0.334, 5.176, 18.86], [8.962, 3.923, 21.658], [7.762, 2.464, 19.645], [2.602, 2.18, 21.942], [6.434, 0.427, 21.458], [2.135, 3.46, 17.798], [5.187, 3.929, 23.045], [1.379, 1.967, 16.766], [6.432, 3.929, 21.459], [5.25, 3.503, 15.322], [1.184, 0.43, 21.457], [8.963, 7.426, 21.655], [6.205, 7.768, 19.321], [7.51, 7.459, 17.843], [-0.275, 3.26, 16.798], [8.843, 2.159, 17.949], [-0.053, 2.124, 19.397], [3.713, 7.429, 21.655], [9.294, 9.175, 23.468], [0.828, 0.205, 19.328], [-0.174, 0.713, 17.36], [3.801, 4.694, 18.226], [5.081, 9.37, 18.894], [1.983, 0.809, 10.643], [8.8, 9.285, 15.874], [2.313, 8.012, 17.054], [3.527, 5.259, 16.34], [8.205, 7.265, 12.978], [6.008, 6.602, 15.489]]}, "run_times": ["melt and quench of 2 cells with the learned potential PET-MAD, 64 runs (150 atoms): 2,106 to 4,467 s each on 4 vCPUs (AMD EPYC, Intel Xeon).", "r²SCAN relaxation, 127 runs (150 atoms): 109 to 1,030 s each on 16 vCPUs (AMD EPYC, Intel Xeon).", "HSE06 single point, 4 runs (150 atoms): 405 to 669 s each on 16 vCPUs (AMD EPYC, Intel Xeon)."]}